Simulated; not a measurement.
{"formula": "V2CrB6", "space_group": "P6/mmm", "property": "magnetic ground state among collinear orders", "method": {"name": "r²SCAN", "program": "dft", "known_error": "On metals of V to Ni other than oxides and halides in our tests, it told rightly whether a magnet has a net moment or is an antiferromagnet in 82 of 96, made strong magnets' net moments 14% too large on average, and gave moments to 13 of 22 that have no magnetic order. Its competing phases and elements may have used any of our builds. Put on one zero, their energies agreed within 0.13 meV per atom in nine of ten, but about one magnetic run in fifty ended in another state."}, "notes": ["The moments are spins alone, and a site's is that within a sphere whose radius is about 0.4 of its atom's shortest bond.", "The polarisation is averaged over about 0.1 eV.", "Moments that are too large can reverse the polarisation's sign, as they do in iron.", "r²SCAN puts the magnetic metals Cr, Fe and Co too low in energy beside many of their compounds, so one that has been made can seem unstable, most of all where that element is among its competing phases.", "In our tests r²SCAN made most magnetic metals' net moments too large, a few by over half. A weak moment can be several times too large, and even a large one may not be real."], "caution": "Some of these results are doubtful; see the notes after them.", "structure": {"cell": {"a": 5.154, "c": 3.037}, "sites": [["V", "2c", "1/3", "2/3", 0], ["Cr", "1a", 0, 0, 0], ["B", "6k", 0.3326, 0, 0.5]], "relaxed_in": "r²SCAN", "starting_structure": "a calculated one from the Alexandria database"}, "values": {"magnetic_order": "ferromagnetic", "kind_of_order_is_decided_in_this_method": false, "net_moment_μB_per_formula_unit": 1.5, "magnetisation_T": 0.25, "site_moments_μB": {"V": -0.16, "Cr": 1.8}, "spin_polarisation_at_fermi_level_percent": 11, "list_of_orders": [{"order": "parallel spins", "energy_meV_per_magnetic_atom": 0}, {"order": "spins opposed in none of the Cr–Cr pairs at 3.04 Å and 2/3 at 5.15 Å", "energy_meV_per_magnetic_atom": 0.8}, {"order": "spins opposed in half of the Cr–Cr pairs at 3.04 Å and 2/3 at 5.15 Å", "energy_meV_per_magnetic_atom": 65}, {"order": "spins opposed in all of the Cr–Cr pairs at 3.04 Å and 2/3 at 5.15 Å", "energy_meV_per_magnetic_atom": 78}]}, "ground_state": {"method": "r²SCAN", "program": "dft", "energy_above_hull_meV_per_atom": 6}, "notes_on_the_results": {"notes": ["By their coarse meshes of k-points, the list's energies can be several meV off.", "The magnetic order is undecided, since the lowest states are too close to rank with confidence. One of them has opposed spins and no net moment, and the values are for another.", "This is the lowest state found from 11 collinear starts. The list's distances and energies, per Cr, are from rougher runs with fewer k-points, on the structure relaxed from parallel spins. With the two compared states relaxed and with the full k-points, the best other state lies 2.7 meV per Cr higher. The list leaves out further states, from +98 up."]}}